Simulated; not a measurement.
{"formula": "ZrO2", "space_group": "P2_1/c", "property": "lattice thermal conductivity", "of": {"temperature_K": 600}, "method": {"name": "the phonons' Boltzmann equation with three-phonon, four-phonon and isotope scattering, and wave-like tunnelling between branches, on forces from r²SCAN", "program": "The DFT code, phono3py 4.13 and FourPhonon 1.3, with our own scripts for the force constants", "known_error": "In our test of r²SCAN near 300 K on 44 crystals that are bonded in three dimensions, it lay typically 13% above single crystals' measured values and 50% above polycrystals', and one in ten was off by a factor of 2."}, "notes": ["The conductivity is a mean over directions, for the perfect lattice as it is at 0 K, whether or not that survives to this temperature.", "The force constants were fitted to the forces in 118 randomly displaced supercells, with Born charges found by perturbation theory with r²SCAN.", "The strongest bonds set the cubic forces' share, which says little of a loosely held atom.", "The carriers' medians are weighted by the heat that each mode carries, and that of the free path needn't be the product of the other two. These medians follow whichever modes still carry the heat, so more scattering can raise them.", "Branches are counted from the lowest at each wavevector.", "The phonons' mesh has 729 wavevectors, and a listed mode's share of the heat is that of all its equivalent wavevectors together. The modes nearest Γ also stand for the longer waves that the mesh misses, so their shares, and those of the lowest frequencies, depend on the mesh.", "Tunnelling between branches is in the conductivity, and is left out of the shares of the heat and of the medians. Tunnelling isn't calculated again for any figure in grains, with one isotope or without four-phonon scattering.", "The grains' walls are taken to scatter every phonon.", "Wavevectors q are in the reciprocal axes of the conventional cell.", "The remaining notes are on the crystal's structure and ground state.", "The gap in r²SCAN is typically 20 to 30% too narrow, by our tests."], "structure": {"cell": {"a": 5.154, "b": 5.226, "c": 5.332, "beta": 99.41}, "sites": [["Zr", "4e", 0.2239, 0.0422, 0.2903], ["O", "4e", 0.0503, 0.7428, 0.5224], ["O", "4e", 0.4313, 0.1673, 0.6551]], "relaxed_in": "r²SCAN", "starting_structure": "a measured one from the Crystallography Open Database"}, "values": {"conductivity_W_per_m_K": 5.2, "conductivity_by_axis_W_per_m_K": {"a": 5.0, "b": 5.9, "c": 4.6}, "principal_conductivities_W_per_m_K": [4.4, 5.3, 5.9], "isotopically_pure_conductivity_W_per_m_K": 5.2, "conductivity_in_100_nm_grains_W_per_m_K": 4.5, "lattice_thermal_diffusivity_mm2_per_s": 1.6, "isochoric_heat_capacity_MJ_per_m3_K": 3.24, "heat_carriers": {"median_free_path_nm": 9.5, "median_speed_km_per_s": 3.6, "median_lifetime_ps": 2.5, "percent_of_heat_capacity_that_carries_half_the_heat": 2.0}, "frequency_below_which_heat_is_carried_cm-1": {"50%": 104, "90%": 371}, "percent_of_heat_by_frequency_cm-1": {"0 to 50": 16, "50 to 100": 31, "100 to 150": 20, "150 to 200": 9, "200 to 250": 6, "250 to 300": 4, "300 to 350": 2, "350 to 400": 3, "400 to 450": 2, "450 to 500": 2, "over 500": 5}, "percent_of_heat_by_branch": {"1": 24, "2": 26, "3": 14, "4": 5, "5": 2, "6": 2, "7 to 36": 27}, "modes_that_carry_the_most_heat": [{"branch": 3, "at": "q = (0, 1/9, 0)", "equivalent_wavevectors": 2, "frequency_cm-1": 58, "speed_km_per_s": 8.0, "lifetime_ps": 8.5, "percent_of_heat": 1.8}, {"branch": 3, "at": "q = (1/9, 0, 0)", "equivalent_wavevectors": 2, "frequency_cm-1": 56, "speed_km_per_s": 7.5, "lifetime_ps": 7.8, "percent_of_heat": 1.5}, {"branch": 3, "at": "q = (1/9, 1/9, 0)", "equivalent_wavevectors": 4, "frequency_cm-1": 83, "speed_km_per_s": 7.8, "lifetime_ps": 4.2, "percent_of_heat": 1.5}, {"branch": 2, "at": "q = (1/9, 1/9, 0)", "equivalent_wavevectors": 4, "frequency_cm-1": 44, "speed_km_per_s": 4.2, "lifetime_ps": 13, "percent_of_heat": 1.3}, {"branch": 1, "at": "q = (1/9, 1/9, 0)", "equivalent_wavevectors": 4, "frequency_cm-1": 34, "speed_km_per_s": 4.1, "lifetime_ps": 14, "percent_of_heat": 1.3}, {"branch": 2, "at": "q = (0, 0, 1/9)", "equivalent_wavevectors": 2, "frequency_cm-1": 26, "speed_km_per_s": 4.0, "lifetime_ps": 25, "percent_of_heat": 1.3}, {"branch": 2, "at": "q = (0, 1/9, 0)", "equivalent_wavevectors": 2, "frequency_cm-1": 33, "speed_km_per_s": 4.7, "lifetime_ps": 18, "percent_of_heat": 1.3}, {"branch": 2, "at": "q = (0, 1/9, 1/9)", "equivalent_wavevectors": 4, "frequency_cm-1": 43, "speed_km_per_s": 4.4, "lifetime_ps": 11, "percent_of_heat": 1.2}], "heat_capacity_weighted_anharmonic_linewidth_percent_of_frequency": 3.6, "cubic_forces_at_classical_thermal_displacements_percent_of_harmonic": 17, "four_phonon_percent_of_heat_carrying_phonons_scattering": 8, "tunnelling_percent_of_conductivity": 14}, "ground_state": {"method": "r²SCAN", "program": "dft", "energy_above_hull_meV_per_atom": 0, "magnetic_order": "none"}, "notes_on_the_results": {"notes": ["The direction of the lowest principal value lies 27° from c.", "The conductivity would be 8% higher without four-phonon scattering, and unchanged in the relaxation-time approximation.", "Our own correction for the longest sound waves, which phono3py's mesh samples poorly, gives 8% of the conductivity.", "A separate calculation of its harmonic spectrum, by frozen waves, found no imaginary mode at its own wavevectors."]}, "run_times": {"this_property": ["Drawing of randomly displaced supercells: 2 s on 4 vCPUs (AMD EPYC).", "r²SCAN single point, 30 runs: from 8 s (48 atoms, 12 k-points) to 15 s (60 atoms, 12 k-points) on 16 vCPUs (AMD EPYC), summing to 5.0 min.", "r²SCAN single point, 92 runs: from 9 s (36 atoms, 2×2×2 k-mesh) to 63 s (60 atoms, 6 k-points) on 4 vCPUs (AMD EPYC), summing to 40 min.", "r²SCAN DFPT permittivity and Born charges with their ground state (12 atoms, 72 k-points, 288-point k-mesh for the field's response in a reduced basis): 59 s on 16 vCPUs (Intel Xeon).", "phono3py and FourPhonon, phonon Boltzmann transport with three-phonon scattering and randomly sampled four-phonon processes, after a fit of force constants to given forces (12 atoms, 729 three-phonon q-points): 12 min on 16 vCPUs (AMD EPYC).", "Together these used 7.5 vCPU-hours."]}}